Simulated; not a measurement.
{"formula": "La3TlC", "space_group": "Pm-3m", "property": "phonon-limited electrical resistivity", "method": {"name": "An attempt at harmonic phonons and their coupling to the electrons by linear response in PBEsol, with spin–orbit coupling", "program": "dft", "known_error": "In our tests on 16 heavy metals it gave 0.6 to 1.3 times the measured resistivities, and typically 0.85 times."}, "notes": ["The second relaxation has no spin–orbit coupling.", "It's in PBEsol since we don't run r²SCAN's linear response with spin–orbit coupling."], "structure": {"cell": {"a": 5.244}, "sites": [["La", "3c", 0, 0.5, 0.5], ["Tl", "1a", 0, 0, 0], ["C", "1b", 0.5, 0.5, 0.5]], "relaxed_in": "r²SCAN", "starting_structure": "a calculated one from the Materials Project"}, "values": {"resistivity_300K_microohm_cm": null}, "ground_state": {"method": "r²SCAN", "program": "dft", "energy_above_hull_meV_per_atom": 0, "magnetic_order": "none"}, "notes_on_the_results": {"notes": ["No value is given. In PBEsol it has an imaginary harmonic phonon, of 14.4i meV at Γ. The crystal may distort, or be held by its atoms' own motion, or the functional may be wrong. Over the three modes of that frequency, C has 100% of the atoms' mean square displacement. Of the mean square motion between C and its nearest neighbours (La), 34% is along the bonds and the rest across them. For the linear response, the crystal was first relaxed again in PBEsol, where its volume is 4.6% smaller."]}, "run_times": {"this_property": ["PBEsol single point, 2 runs (5 atoms): 5 s (54 k-points) and 7 s (686 k-points) on 4 vCPUs (AMD EPYC).", "PBEsol relaxation (5 atoms, 256 k-points, 4 steps): 7 s on 4 vCPUs (AMD EPYC).", "PBEsol+SOC DFPT electron–phonon coupling with its ground state, Boltzmann resistivity and Eliashberg equations, stopped early after an imaginary phonon (5 atoms, 6×6×6 k-mesh, 3×3×3 q-mesh): 1.7 min on 60 vCPUs (Intel Xeon).", "Together these used 1.7 vCPU-hours."]}}